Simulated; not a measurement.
{"formula": "(NH4)2Ni(SO4)2·6H2O", "space_group": "P2_1/c", "property": "orbital make-up of the electronic states", "method": {"name": "r²SCAN+U+rVV10 (U = 2.4 eV on Ni), with Löwdin's projections of the states", "program": "our DFT code", "known_error": "In our tests on eleven compounds of Cr to Ni, VASP's U, which acts on other orbitals than our DFT code's, gave the d states 1 to 9 points more of the valence edge, in one made the lowest empty state another band's, and moved the d states' centre up by up to 0.4 eV and the anion's p down by up to 0.6 in the five where those were compared, while another choice of orbitals often changes a share by 10 to 60% of itself."}, "notes": ["Our DFT code projects the states on free atoms' orbitals, made orthogonal by Löwdin's method, and our own script averages over energy, so counts and shares are approximate.", "A shell's centre is the mean energy of the middle 80% of its filled states, over all its element's atoms, and its marks are the means around their 10% and 90% points. Its count includes its share of the bonds, so a formally empty shell has one too.", "What a shell has below the lowest energy that is counted, as in the 2s bands of N, O and F, is left out, so its count can be short.", "Energies are from the valence-band top, and states are counted down to −12 eV. A shell may have gaps between its marks, so its centre is a mean and needn't be a level. Weight in a distant band can pull a mark far out, and the centre too.", "The U lowers the filled states of the shell that it acts on and raises the empty ones, so these figures depend on its size.", "The shares of the highest filled and the lowest empty state are means over any states that are degenerate with them. Those within 0.3 eV can differ, since a flatter band nearby can outweigh that state.", "The rest of the states lies in shells that aren't named, such as most elements' outer s, or in no orbital, as between the atoms. Most metals' empty p shells aren't projected on, so their neighbours' counts and shares take in part of that weight.", "The remaining notes are on the crystal's structure and ground state.", "In our tests on oxides of divalent Mn or Ni, the gap in r²SCAN with a U was mostly too narrow, by up to 1.8 eV.", "r²SCAN+U+rVV10 can choose the wrong magnetic order, or give one to a crystal that really has none."], "caution": "The crystal's structure or ground state is in some doubt; see the notes after the results.", "values": {"filled_shells": {"N 2p": {"electrons_per_atom": 4.2, "centre_eV": -6.94, "lower_mark_eV": -7.5, "upper_mark_eV": -4.6}, "H 1s": {"electrons_per_atom": 0.4, "centre_eV": -7.15, "lower_mark_eV": -8.1, "upper_mark_eV": -5.0}, "Ni 3d": {"electrons_per_atom": 8.2, "centre_eV": -1.68, "lower_mark_eV": -4.6, "upper_mark_eV": -0.3}, "S 3p": {"electrons_per_atom": 1.2, "centre_eV": -5.99, "lower_mark_eV": -7.6, "upper_mark_eV": -4.0}, "O 2p": {"electrons_per_atom": 5.0, "centre_eV": -3.31, "lower_mark_eV": -7.3, "upper_mark_eV": -0.6}}, "shares_within_0.3_eV_of_the_valence_band_top_percent": {"O 2p": 66, "Ni 3d": 31, "the rest": 3}, "shares_within_0.3_eV_of_the_conduction_band_bottom_percent": {"Ni 3d": 86, "O 2p": 9, "H 1s": 1, "the rest": 4}, "shares_of_the_highest_filled_state_percent": {"O 2p": 69, "Ni 3d": 29, "the rest": 2}, "shares_of_the_lowest_empty_state_percent": {"Ni 3d": 86, "O 2p": 8, "H 1s": 2, "the rest": 4}, "other_spins_edge_below_the_valence_band_top_eV": 0.34, "other_spins_edge_above_the_conduction_band_bottom_eV": 0.3, "top_and_bottom_have_opposite_spins": true}, "structure": {"cell": {"a": 6.224, "b": 12.199, "c": 8.986, "beta": 107.29}, "sites": [["N", "4e", 0.356, 0.1602, 0.6447], ["H", "4e", 0, 0.1877, 0.8616], ["H", "4e", 0.0558, 0.5958, 0.7667], ["H", "4e", 0.0908, 0.1185, 0.2578], ["H", "4e", 0.1924, 0.1703, 0.5767], ["H", "4e", 0.3167, 0.0868, 0.2216], ["H", "4e", 0.3213, 0.6456, 0.5252], ["H", "4e", 0.3416, 0.5546, 0.4097], ["H", "4e", 0.3803, 0.079, 0.6783], ["H", "4e", 0.392, 0.2095, 0.7413], ["H", "4e", 0.4576, 0.1811, 0.5768], ["Ni", "2a", 0, 0, 0], ["S", "4e", 0.2644, 0.629, 0.0848], ["O", "4e", 0.0402, 0.1131, 0.8396], ["O", "4e", 0.0549, 0.6743, 0.1082], ["O", "4e", 0.1597, 0.109, 0.174], ["O", "4e", 0.2137, 0.559, 0.946], ["O", "4e", 0.3037, 0.5664, 0.5067], ["O", "4e", 0.3884, 0.5641, 0.2242], ["O", "4e", 0.4117, 0.722, 0.0684]], "relaxed_in": "r²SCAN+U+rVV10 (U = 2.4 eV on Ni)", "starting_structure": "a measured one from the Crystallography Open Database"}, "ground_state": {"method": "r²SCAN+U+rVV10", "program": "our DFT code", "energy_above_hull_meV_per_atom": 0, "magnetic_order": "ferromagnetic", "kind_of_order_is_decided_in_this_method": false}, "notes_on_the_results": {"notes": ["The remaining notes are on the crystal's structure and ground state.", "The magnetic order is undecided, since the lowest states are too close to rank with confidence."]}, "run_times": {"this_property": ["Our DFT code, r²SCAN+U+rVV10 single point with density of states (78 atoms, 45 k-points, 350-point k-mesh for the density of states, spin-polarised): 11 min on 16 vCPUs (Intel Xeon)."]}}